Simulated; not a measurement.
{"material": "amorphous Si₇₆Zr₁₅Al₉ oxide", "family": "silicate glasses and oxynitrides", "design": {"base": "Si", "second": "Al", "second_percent": 9, "third": "Zr", "third_percent": 15, "fourth": null, "fourth_percent": 0, "nitrogen": 0}, "nominal_atomic_percent": {"Al": 3.05, "O": 66.16, "Si": 25.72, "Zr": 5.08}, "method": "One cell of this glass, which learned potentials quenched from the melt and DFT then relaxed. One cell's values scatter about the glass's. Springs kept the hot anions from pairing. So fast a quench leaves more disorder than a real glass has, and the composition may really crystallise or unmix. VASP then calculated the cells in r²SCAN+rVV10 at one k-point, without spin. A learned potential proposes how the ions follow a strain or a field, and directions in which it slides are pinned. That can leave one cell's modulus a fifth too high. The moduli are Voigt's averages, an upper bound. Neighbours are counted within 1.32 times the cation's usual distance to its three nearest anions, and their means are over the cations. The mean bond length averages each kind of bond's median. The formation energy is from the elements' crystals and molecules, with no correction. The electrons' responses are plain r²SCAN's. The spectrum is of independent electrons on a finer mesh, with the empty bands raised by HSE06's shift. Tauc's line is fitted where α is 30,000 to 200,000 per cm, and no gap is given where it ends well below the cells' lowest transitions. The index is at 633 nm, from ε∞ in a finite field, with that spectrum's dispersion.", "check_against_measurements": {"summary": "Against measurements on dense films and bulk glasses of oxides and oxynitrides, this method's mean error, and its root-mean-square error in a change, were: density 1% low and 5% (45 cases); Young's modulus 18% low and 21% (29 cases); index 1% high and 3% (34 cases); dielectric constant κ 3% low and 37% (76 cases); Tauc gap 13% low and 23% (31 cases, and 1 with no value). Over amorphous materials of all sorts, they were 1% high and 2% for 50 bond lengths, and 1% high and 13% for 53 coordination numbers. No formation energy or thermal conductivity was compared.", "properties": {"density": {"bar": "met", "least_change_taken_as_resolved": "12%"}, "Young's modulus": {"bar": "missed, with an error in a change of 21% (23% among films), against a bar of 11% and 64% for predicting no change", "least_change_taken_as_resolved": "26%"}, "refractive index": {"bar": "missed, with an error in a change of 4.1% among films, against a bar of 3.5% and 19% for predicting no change", "least_change_taken_as_resolved": "7%"}, "dielectric constant κ": {"bar": "missed, with an error in a change of 37% (45% among films), against a bar of 15% and 90% for predicting no change", "least_change_taken_as_resolved": "57%"}, "Tauc gap": {"bar": "missed, with an error in a change of 23%, against a bar of 9% and 39% for predicting no change", "least_change_taken_as_resolved": "26%"}, "mean bond length": {"bar": "missed, with an error in a change of 2.7% among films, against a bar of 2% and 22% for predicting no change", "least_change_taken_as_resolved": "4%"}, "mean coordination number": {"bar": "missed, with an error in a change of 13% (15% among films), against a bar of 10% and 69% for predicting no change", "least_change_taken_as_resolved": "17%"}}}, "atoms_in_the_cell": {"Al": 4, "O": 66, "Si": 25, "Zr": 5}, "density_g_per_cm3": 2.738, "youngs_modulus_gpa": 59.166, "mean_coordination": 4.176, "mean_bond_length_angstrom": 1.716, "formation_energy_ev_per_atom": -3.044, "bulk_modulus_gpa": 37.707, "shear_modulus_gpa": 23.887, "failures": [], "structure_from_the_learned_potential": {"cubic_cell_side_angstrom": 11.218, "positions_angstrom": {"Al": [[1.395, 2.229, 10.401], [6.136, 10.913, 0.364], [5.338, 5.234, 7.378], [7.821, 9.167, 7.039]], "O": [[2.641, 8.911, 1.852], [1.916, 10.398, 10.94], [0.146, 1.997, 7.216], [0.427, 4.194, 5.738], [5.197, 4.085, 3.56], [0.445, 7.52, 6.679], [9.813, 6.601, 11.186], [7.315, 6.92, 10.386], [2.556, 0.479, 5.847], [0.605, 3.434, 0.16], [7.226, 10.702, 7.504], [0.527, 0.478, 4.198], [7.272, 10.34, 1.527], [7.411, 7.76, 7.922], [11.166, 1.202, 10.062], [4.354, 10.554, 2.994], [3.891, 7.722, 10.976], [4.463, 3.726, 0.964], [0.672, 10.538, 1.949], [7.032, 4.852, 7.272], [5.446, 5.849, 1.822], [5.743, 8.811, 9.476], [2.756, 5.3, 7.43], [8.776, 2.062, 0.06], [7.604, 6.622, 3.852], [0.796, 4.251, 2.701], [3.231, 9.36, 9.022], [5.046, 5.944, 5.758], [1.749, 6.237, 4.177], [2.404, 6.027, 1.674], [9.127, 0.592, 8.979], [3.68, 2.991, 5.579], [0.441, 9.694, 8.903], [5.281, 2.389, 10.215], [9.506, 11.039, 2.797], [4.518, 1.127, 8.03], [7.045, 3.519, 1.627], [2.192, 2.979, 8.912], [1.851, 0.404, 8.491], [4.424, 8.032, 3.628], [9.553, 10.777, 0.199], [11.084, 6.681, 2.31], [0.448, 4.628, 8.212], [0.474, 8.36, 0.447], [9.117, 5.849, 8.715], [9.649, 3.917, 1.674], [5.222, 1.169, 1.283], [5.571, 1.529, 4.044], [4.607, 10.223, 0.031], [8.207, 4.534, 10.752], [3.491, 2.013, 3.046], [0.475, 10.085, 6.113], [2.848, 1.773, 0.044], [6.985, 1.993, 8.297], [6.947, 0.138, 10.154], [9.952, 8.195, 4.814], [9.399, 3.834, 7.114], [2.312, 9.571, 4.325], [5.273, 6.294, 8.796], [8.969, 6.251, 6.086], [9.342, 8.613, 1.656], [4.759, 3.632, 7.929], [2.516, 5.268, 10.083], [9.626, 9.474, 7.146], [7.484, 8.552, 5.449], [11.108, 1.821, 2.074]], "Si": [[6.417, 7.397, 9.098], [9.641, 0.91, 10.563], [11.191, 3.374, 1.629], [5.444, 2.351, 8.596], [1.187, 5.824, 2.719], [8.552, 5.238, 7.302], [4.433, 2.748, 4.226], [8.49, 7.378, 4.993], [8.857, 10.164, 1.568], [11.027, 0.387, 2.763], [3.444, 9.218, 3.208], [10.444, 7.555, 1.1], [1.542, 10.78, 5.054], [7.449, 0.487, 8.692], [4.341, 9.062, 10.191], [5.664, 4.261, 1.97], [10.971, 3.574, 7.079], [1.435, 9.534, 0.981], [10.708, 8.706, 6.175], [4.662, 0.869, 2.849], [8.644, 6.01, 10.239], [2.023, 4.619, 8.718], [4.333, 2.22, 0.261], [8.423, 3.508, 0.727], [1.912, 10.213, 9.336]], "Zr": [[3.712, 5.918, 0.294], [5.606, 6.506, 4.033], [10.97, 0.063, 7.95], [2.954, 1.875, 7.19], [1.371, 5.884, 6.066]]}}, "structure_relaxed_by_dft": {"cubic_cell_side_angstrom": 11.209, "positions_angstrom": {"Al": [[1.394, 2.214, 10.399], [6.125, 10.913, 0.371], [5.324, 5.241, 7.37], [7.804, 9.158, 7.012]], "O": [[2.639, 8.895, 1.845], [1.917, 10.384, 10.92], [0.155, 1.993, 7.208], [0.433, 4.204, 5.741], [5.183, 4.099, 3.554], [0.434, 7.506, 6.693], [9.808, 6.579, 11.186], [7.314, 6.909, 10.37], [2.556, 0.484, 5.844], [0.602, 3.425, 0.159], [7.203, 10.683, 7.5], [0.522, 0.468, 4.201], [7.254, 10.32, 1.529], [7.399, 7.754, 7.903], [11.155, 1.187, 10.057], [4.337, 10.556, 2.986], [3.87, 7.738, 10.958], [4.46, 3.724, 0.973], [0.672, 10.534, 1.938], [7.022, 4.869, 7.272], [5.468, 5.855, 1.81], [5.753, 8.81, 9.484], [2.752, 5.279, 7.441], [8.766, 2.051, 0.069], [7.621, 6.584, 3.836], [0.81, 4.245, 2.706], [3.243, 9.37, 8.989], [5.032, 5.951, 5.752], [1.768, 6.241, 4.177], [2.423, 6.026, 1.679], [9.112, 0.584, 8.973], [3.673, 3.008, 5.582], [0.442, 9.681, 8.881], [5.279, 2.406, 10.207], [9.494, 11.023, 2.796], [4.506, 1.129, 8.033], [7.041, 3.508, 1.631], [2.189, 2.968, 8.919], [1.84, 0.413, 8.482], [4.428, 8.03, 3.62], [9.536, 10.752, 0.198], [11.087, 6.676, 2.313], [0.435, 4.602, 8.234], [0.467, 8.352, 0.436], [9.121, 5.845, 8.707], [9.646, 3.92, 1.678], [5.227, 1.176, 1.284], [5.567, 1.542, 4.045], [4.593, 10.243, 0.019], [8.199, 4.521, 10.739], [3.481, 2.023, 3.041], [0.481, 10.067, 6.118], [2.849, 1.762, 0.049], [6.982, 1.994, 8.285], [6.934, 0.149, 10.151], [9.957, 8.188, 4.797], [9.388, 3.829, 7.106], [2.305, 9.556, 4.322], [5.257, 6.299, 8.791], [8.981, 6.246, 6.08], [9.328, 8.592, 1.661], [4.758, 3.641, 7.924], [2.512, 5.258, 10.096], [9.603, 9.471, 7.124], [7.478, 8.525, 5.422], [11.094, 1.819, 2.076]], "Si": [[6.414, 7.393, 9.089], [9.628, 0.899, 10.56], [11.187, 3.372, 1.634], [5.439, 2.357, 8.587], [1.2, 5.819, 2.72], [8.548, 5.236, 7.296], [4.423, 2.759, 4.225], [8.502, 7.356, 4.972], [8.844, 10.143, 1.571], [11.017, 0.384, 2.763], [3.438, 9.211, 3.202], [10.438, 7.542, 1.101], [1.542, 10.767, 5.057], [7.435, 0.482, 8.684], [4.339, 9.073, 10.174], [5.667, 4.264, 1.968], [10.962, 3.572, 7.078], [1.433, 9.522, 0.975], [10.699, 8.696, 6.169], [4.658, 0.878, 2.849], [8.644, 5.997, 10.232], [2.012, 4.607, 8.734], [4.332, 2.222, 0.261], [8.421, 3.501, 0.732], [1.915, 10.207, 9.317]], "Zr": [[3.726, 5.929, 0.291], [5.617, 6.509, 4.026], [10.95, 0.058, 7.941], [2.942, 1.882, 7.185], [1.39, 5.888, 6.065]]}}, "run_times": ["melt and quench on the learned potential PET-MAD-S 1.6, 6 runs (98 to 103 atoms): 6,642 to 7,343 s each on 4 vCPUs (AMD EPYC).", "r²SCAN+rVV10 relaxation in VASP, 6 runs (98 to 103 atoms): 316 to 605 s each on 16 vCPUs (AMD EPYC, Intel Xeon).", "r²SCAN response to a field in VASP, 4 runs (98 to 103 atoms): 1,119 to 1,695 s each on 16 vCPUs (AMD EPYC, Intel Xeon).", "r²SCAN response to a field in VASP (again, by damped steps, as the Born charges had missed their sum rule), 4 runs (98 to 103 atoms): 1,140 to 2,382 s each on 16 vCPUs (AMD EPYC, Intel Xeon).", "r²SCAN+rVV10 force constants in VASP, 4 runs (98 to 103 atoms): 420 to 606 s each on 16 vCPUs (AMD EPYC, Intel Xeon).", "r²SCAN+rVV10 elastic constants in VASP, 6 runs (98 to 103 atoms): 708 to 4,322 s each on 16 vCPUs (AMD EPYC, Intel Xeon).", "HSE06 levels in VASP, 4 runs (98 to 103 atoms): 169 to 243 s each on 16 vCPUs (AMD EPYC).", "r²SCAN optical spectrum in VASP, 4 runs (98 to 103 atoms): 540 to 913 s each on 16 vCPUs (AMD EPYC, Intel Xeon)."]}